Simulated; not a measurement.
{"formula": "Co2Ni7", "space_group": "P-31m", "property": "magnetic ground state among collinear orders", "method": {"name": "r²SCAN", "program": "dft", "known_error": "On metals of V to Ni other than oxides and halides in our tests, it told rightly whether a magnet has a net moment or is an antiferromagnet in 82 of 96, made strong magnets' net moments 14% too large on average, and gave moments to 13 of 22 that have no magnetic order. Its competing phases and elements may have used one too. Put on one zero, their energies agreed within 0.13 meV per atom in nine of ten, but about one magnetic run in fifty ended in another state."}, "notes": ["The moments are spins alone, and a site's is that within a sphere whose radius is about 0.4 of its atom's shortest bond.", "A label such as Ni1 counts that element's sites, in the structure's order.", "Moments that are too large can reverse the polarisation's sign, as they do in iron.", "r²SCAN puts the magnetic metals Cr, Fe and Co too low in energy beside many of their compounds, so one that has been made can seem unstable, most of all where that element is among its competing phases.", "In our tests r²SCAN made most magnetic metals' net moments too large, a few by over half. A weak moment can be several times too large, and even a large one may not be real."], "caution": "Some of these results are doubtful; see the notes after them.", "values": {"magnetic_order": "ferromagnetic", "kind_of_order_is_decided_in_this_method": true, "net_moment_μB_per_formula_unit": 8.76, "magnetisation_T": 1.08, "site_moments_μB": {"Co": 1.99, "Ni1": 0.78, "Ni2": 0.79}, "spin_polarisation_at_fermi_level_percent": -73, "list_of_orders": [{"order": "parallel spins", "energy_meV_per_magnetic_atom": 0}, {"order": "spins opposed in none of the Co–Co pairs at 2.46 Å and 3/10 of the Ni2–Ni2 pairs at 2.48 Å", "energy_meV_per_magnetic_atom": 17.8}, {"order": "spins opposed in none of the Co–Co pairs at 2.46 Å and 3/5 of the Ni2–Ni2 pairs at 2.48 Å", "energy_meV_per_magnetic_atom": 37}]}, "structure": {"cell": {"a": 4.256, "c": 6.049}, "sites": [["Co", "2c", "1/3", "2/3", 0], ["Ni", "1a", 0, 0, 0], ["Ni", "6k", 0.3355, 0, 0.3322]], "relaxed_in": "r²SCAN", "starting_structure": "a calculated one from the Alexandria database"}, "ground_state": {"method": "r²SCAN", "program": "dft", "energy_above_hull_meV_per_atom": 13}, "notes_on_the_results": {"notes": ["By their coarse meshes of k-points, the list's energies can be several meV off.", "The polarisation is averaged over about 0.1 eV, and is negative since it favours the minority spin.", "This is the lowest state found from 13 collinear starts. The list's distances and energies, per Co or Ni atom, are from rougher runs with fewer k-points, on the structure relaxed from parallel spins. With the two compared states relaxed and with the full k-points, the best other state of short period lies 36 meV per Co or Ni atom higher. An order that turns over less often, as with two layers up and two down, lies closer to parallel spins, at +17.0 meV per Co or Ni atom with the full k-points, but isn't counted as the best other state. The list leaves out further states, from +91 up."]}}